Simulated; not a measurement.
{"formula": "AgZn3GaS5", "space_group": "P1", "property": "point defect", "of": {"defect": "Zn on Ga's site", "site": ["Ga", "1a", 0.0052, 0.1915, 0.6002]}, "method": {"name": "DD-RSH-CAM supercell at one k-point, with the atoms held where r²SCAN left them after a search in PBEsol, and corrected for its size", "program": "VASP 6.6.1, with our DFT code for the band gap and the permittivities, and pydefect 0.10.1 for the correction"}, "notes": ["Charges from +1 to −1 were calculated, in a supercell of 80 atoms whose images lie 12.0 Å apart. There, at one mean-value k-point, away from Γ, VASP relaxed eleven defect structures with PBEsol, and then, with r²SCAN, the best at each charge that the defect held. A relaxation stops, often at its first step in the second functional, once it is predicted to gain under 4 meV more in the first or 8 meV in the second, and that gain is counted. One that runs out of steps may have up to 50 meV left. The size correction (after Kumagai and Oba) uses a static permittivity of 8.5 to 8.9 by axis. Of two sites it is on the one that is lowest at a charge of −1, by 0.14 eV in PBEsol. Its other charges were started only there, and on another site its levels may differ.", "This Zn has no valence electron left to give once the defect's charge is −1, so at +1 the further holes are on the host's atoms. Only the nearest neighbours are listed, so longer bonds may be left out.", "The remaining notes are on the crystal's structure and ground state.", "r²SCAN puts Cu's and Ag's filled d levels too high, so such a compound's gap is typically 0.6 to 1.1 eV too narrow, and can close."], "caution": "Some of these results are doubtful; see the notes after them.", "structure": {"cell": {"a": 6.339, "b": 6.667, "c": 10.193, "alpha": 70.97, "beta": 90, "gamma": 89.96}, "sites": [["Ag", "1a", 0, 0, 0], ["Ag", "1a", 0.4981, 0.1329, 0.4015], ["Zn", "1a", 0.0056, 0.7866, 0.407], ["Zn", "1a", 0.0064, 0.4077, 0.1982], ["Zn", "1a", 0.497, 0.3434, 0.9973], ["Zn", "1a", 0.5087, 0.9243, 0.8072], ["Zn", "1a", 0.512, 0.5241, 0.6027], ["Zn", "1a", 1.0029, 0.596, 0.8029], ["Ga", "1a", 0.0052, 0.1915, 0.6002], ["Ga", "1a", 0.5057, 0.7268, 0.2027], ["S", "1a", 0.1007, 0.1283, 0.4016], ["S", "1a", 0.1356, 0.5154, 0.6051], ["S", "1a", 0.1349, 0.3567, 1.0011], ["S", "1a", 0.1393, 0.9303, 0.784], ["S", "1a", 0.1457, 0.7206, 0.2161], ["S", "1a", 0.6025, 0.9985, 0.0085], ["S", "1a", 0.6338, 0.6, 0.7976], ["S", "1a", 0.6369, 0.7737, 0.4], ["S", "1a", 0.6377, 0.4181, 0.1877], ["S", "1a", 0.6456, 0.1926, 0.6179]], "relaxed_in": "r²SCAN", "starting_structure": "a calculated one from the Materials Project"}, "values": {"host_band_gap_eV": 3.51, "stable_charges": null, "transition_levels": [{"charges": "+1/-1", "above_valence_band_eV": null, "below_conduction_band_eV": null}]}, "ground_state": {"method": "r²SCAN", "program": "our DFT code", "energy_above_hull_meV_per_atom": 13, "magnetic_order": "none"}, "notes_on_the_results": {"notes": ["VASP then ran DD-RSH-CAM on two of the defect's structures and on the perfect cell, with the atoms held. Those are the states that were stable in r²SCAN or might become so, and the hybrid hasn't tested any other charge. The valence-band top is the perfect cell's highest level, moved by r²SCAN's step from its k-point to the true top, and the gap of 3.5 eV is DD-RSH-CAM's by our DFT code. DD-RSH-CAM's share of exact exchange falls from 100% at short range to 18% at long range, which is the inverse of the crystal's electronic permittivity, and is half way between at 0.4 Å.", "As the Fermi level rises through the gap, the defect's charge seems to go from +1 to −1. (+1/−1) isn't settled: at a charge of 0, the search for a trapped hole found only one that has at most a quarter of its orbital on any one atom, and whose depth this method can't give. Whatever that state's energy, the charges +1 and −1 cross 0.65 eV above the valence-band top and 2.86 eV below the conduction-band bottom, so the acceptor level is at least that deep. The charge of +1 may not be stable at all, since the state at a charge of 0 may lie lower.", "Counting from the valence-band top, the study from r²SCAN's energies, in HSE06's gap of 2.9 eV, has (+1/−1) unsettled at 0.22 eV.", "At a charge of −1, it has 4 S at 2.31 to 2.37 Å, where Ga had 4 S at 2.27 to 2.33 Å. At a charge of +1, it has 4 S at 2.21 to 2.43 Å, where Ga had 4 S at 2.27 to 2.33 Å, and lies 0.5 Å off the site, and one S atom has moved 1.0 Å off its site, and two S have formed a bond of 2.14 Å."], "on_the_method": {"known_error": "This sort of defect wasn't checked systematically, but donors' levels deeper than 0.1 eV were 0.4 eV from measured ones on average, and anion vacancies' 0.2 eV."}}, "run_times": {"this_property": ["Our DFT code, r²SCAN DFPT permittivity and Born charges with their ground state (20 atoms, 36 k-points, further k-points of its own for the field's response): 2.6 min on 16 vCPUs (AMD EPYC).", "Our DFT code, RPA@r²SCAN dielectric matrix at one q-point with its ground state (20 atoms, 2 k-points, 1,699 empty bands, 150 eV screening cutoff): 66 s on 16 vCPUs (AMD EPYC).", "Our DFT code, DD-RSH-CAM single point (20 atoms, 24 k-points): 6.9 min on 16 vCPUs (AMD EPYC).", "Our DFT code, r²SCAN single point (20 atoms, 24 k-points): 15 s on 4 vCPUs (AMD EPYC 9R45).", "Our DFT code, HSE06 single point (20 atoms, 24 k-points): 3.4 min on 16 vCPUs (AMD EPYC).", "Our DFT code, r²SCAN single point with band energies (20 atoms, 75 k-points, bands at 4 k-points): 51 s on 4 vCPUs (AMD EPYC 9R45).", "Our DFT code, r²SCAN DFPT Γ-point phonons, permittivity and Born charges with their ground state (20 atoms, 36 k-points, further k-points of its own for the field's response): 3.8 min on 16 vCPUs (AMD EPYC).", "pydefect, finite-size charge corrections, 15 runs: 2 to 4 s each on 4 vCPUs, summing to 34 s.", "Its runs, timed or not, include those on the perfect crystal, and the semilocal search for the defect's structures."]}}